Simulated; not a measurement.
{"material": "Rh on Ga₂AsP(001)", "family": "semiconductors under one contact", "design": {"semiconductor": "Ga2AsP", "face": "(001)", "contact": "Rh"}, "name": "Rh on Ga₂AsP(001)", "semiconductor": "Ga2AsP", "semiconductor_face": "(001)", "contact": "Rh", "contact_structure": "fcc", "contact_space_group": "Fm-3m", "spin": "none, so any magnetic order is left out", "terminating_element": null, "segregated_element": null, "method": "Periodic cells of alternating semiconductor and contact, each with two interfaces and its own orientation of the contact, which takes the strain. The learned potential PET-MAD chose each cell's endings and arrangement. Our DFT code then relaxed all but the semiconductor's middle in r²SCAN (PAW, 480 eV). A barrier joins r²SCAN's Fermi level to the bulk's HSE06 band edges through the electrostatic potential in that middle, with spin–orbit coupling in the valence edge. It and the interface energy are means of the cell's two interfaces. The interface energy is against the bulk semiconductor and the strained contact, whose strain energy is the learned potential's, at the chemical potentials given, which are in the middle of any range that is left free, and against the pure element for any added atoms. That with no reservoir has each cell at the potentials that favour it least, of those that the two crystals allow with the difference between the two mixed elements held as given. A relaxation has settled once its forces are under 0.12 eV/Å and the next step promises under 0.03 eV, or once they are under 0.35 eV/Å and two steps have gained under 0.03 eV.", "check_against_measurements": {"summary": "The calculated electron barriers were compared with 84 published values, for cleanly laid metals and a few silicides on 16 semiconductors, and their difference between two semiconductors under one contact was 0.42 eV off (root mean square), or 0.38 eV without two partly finished cases. Diamond, SiC, GaN and ZnO were then set aside, as their barriers had been 0.6 to 1.2 eV off in separate checks of changing the contact, and on the other eleven it was 0.30 eV off, against 0.58 eV for predicting none, with barriers that were 0.16 eV too low on average, and nearly 0.4 eV on ZnS, ZnTe and CdTe. The difference between two contacts on one III–V crystal was worse than predicting none, and so was that between two nitrides or other such compounds on Si or Ge. On Ge, counting a later comparison, six of the seven contacts that were calculated under 0.35 eV measure 0.49 to 0.60. The ordered alloys, InAs, GaSb, AlSb, AlP, BP, BAs, BeTe, CdSe, the polar faces of CdS, compound contacts on any of these but Si and Ge, hole barriers, interface energies and the effect of changing the face are unchecked.", "properties": {"electron barrier": {"bar": "missed, with an error in a change of 0.42 eV, against a bar of 0.40 and 1.50 for predicting no change, once two partly finished cases are counted", "least_change_taken_as_resolved": "0.45 eV"}}, "failed": {"a barrier's change between two contacts on one III–V crystal": "an error in a change of 0.22 eV, against a bar of 0.40 and 0.17 for predicting no change", "a barrier's change between two nitrides or other such compounds on Si or Ge": "an error in a change of 0.36 eV, against a bar of 0.40 and 0.26 for predicting no change"}}, "notes": ["arsenic's chemical potential is against its layers as r²SCAN relaxed them, which lie much further apart than in grey arsenic", "every interface is clean and at 0 K; the search lets the outer 3 to 4 Å of each crystal mix, which for a reactive metal can take up most or all of the contact, as that may be only 11 Å thick", "the search is short and can miss the lowest arrangement, and the barriers have no image lowering or band bending", "the k-mesh is shifted to leave out the zone's centre, so states at a band's very edge aren't sampled; a negative barrier means that the Fermi level lies in the band, and its size is rough", "VASP supplied the band edges' small steps from the k-mesh to the true extrema, and the spin–orbit shift", "the two mixed elements' chemical potentials differ as the energies of formation of GaAs and GaP do, or as nearly as the contact allows", "Ga₂AsP is an ordered crystal, which stands for the alloy with equal parts"], "caution": "Some of these results are doubtful; see the notes after them.", "electron_barrier_eV": 1.17, "hole_barrier_eV": 0.64, "hse06_band_gap_eV": 1.81, "interface_energy_J_per_m2": -0.46, "interface_energy_with_no_reservoir_J_per_m2": -0.23, "values_are": "means over the cells", "cells_without_a_result": 0, "barrier_standard_error_eV": 0.07, "barrier_standard_error_is": "from the 0.14 eV by which such a contact's cells usually scatter", "chemical_potentials_against_the_elements_eV": {"Ga": -0.44, "As": -0.44, "P": -0.59, "Rh": 0.0}, "cells": [{"contact_face": "(110)", "contact_strains_percent": [3.4, -2.5], "area_angstrom2": 61.8, "formula": "As21Ga36P21Rh59", "electron_barrier_eV": 1.23, "hole_barrier_eV": 0.58, "interface_energy_J_per_m2": -0.53, "rough_electron_barriers_at_the_semiconductors_upper_and_lower_faces_from_the_field_in_its_middle_eV": [1.28, 1.18], "k_mesh": [6, 2, 1], "largest_force_eV_per_angstrom": 0.069, "relaxation_settled": true, "thickest_mixed_layer_angstrom": 4.4, "contact_atoms": 59, "contact_atoms_over_3.6_angstrom_from_the_semiconductors": 16, "structure_from_the_learned_potential": {"lattice_angstrom": [[3.93, 3.931, 0.0], [-7.861, 7.861, 0.0], [0.123, 0.863, 39.094]], "species": ["Rh", "Rh", "Rh", "Rh", "Rh", "P", "P", "Rh", "Rh", "Rh", "Rh", "Rh", "Rh", "P", "Rh", "Ga", "P", "Ga", "P", "Rh", "Ga", "Rh", "Rh", "Rh", "Rh", "Ga", "As", "As", "As", "As", "Ga", "Ga", "Ga", "Ga", "P", "P", "P", "P", "Ga", "Ga", "Ga", "Ga", "As", "As", "As", "As", "Ga", "Ga", "Ga", "Ga", "P", "P", "P", "P", "Ga", "Ga", "Ga", "Ga", "As", "As", "As", "As", "Ga", "Ga", "Ga", "Ga", "P", "P", "P", "P", "Ga", "Ga", "Ga", "Ga", "As", "As", "As", "As", "Ga", "Ga", "Ga", "Ga", "P", "P", "P", "P", "Ga", "Ga", "Rh", "Ga", "Ga", "Rh", "Rh", "Rh", "Rh", "As", "Rh", "Rh", "As", "Rh", "Rh", "As", "Rh", "Rh", "Rh", "As", "As", "Rh", "Rh", "Rh", "Rh", "Rh", "Rh", "Rh", "Rh", "Rh", "Rh", "Rh", "Rh", "Rh", "Rh", "Rh", "Rh", "Rh", "Rh", "Rh", "Rh", "Rh", "Rh", "Rh", "Rh", "Rh", "Rh", "Rh", "Rh", "Rh", "Rh"], "cartesian_positions_angstrom": [[0.864, 4.971, -16.051], [-1.144, 3.114, -16.022], [-3.761, 5.778, -16.034], [-1.774, 7.7, -15.992], [-6.396, 8.116, -15.766], [-3.296, 9.461, -15.722], [-0.539, 1.094, -15.23], [-4.879, 10.706, -14.788], [-1.41, 5.334, -14.591], [-3.459, 3.507, -14.48], [-3.942, 7.945, -14.122], [-5.735, 5.874, -13.929], [0.415, 2.609, -13.805], [-3.502, 5.722, -13.678], [1.896, 5.099, -13.449], [-6.274, 8.306, -13.249], [-0.131, 5.917, -12.839], [-1.655, 3.431, -12.581], [2.071, 3.166, -12.38], [-3.763, 10.332, -12.062], [-2.404, 8.251, -12.134], [-2.205, 5.815, -11.786], [-0.097, 7.788, -11.527], [0.302, 4.125, -11.33], [-4.646, 7.554, -11.293], [-6.952, 8.167, -10.66], [-4.06, 9.412, -9.803], [-3.978, 5.721, -9.838], [-0.005, 6.017, -9.787], [0.037, 2.306, -9.673], [-2.04, 9.702, -8.362], [-1.994, 5.892, -8.343], [-1.966, 2.017, -8.316], [1.955, 2.02, -8.229], [-1.974, 7.817, -6.941], [-5.917, 7.812, -7.003], [1.992, 3.988, -6.944], [-1.966, 3.957, -6.952], [-3.93, 3.931, -5.61], [-3.93, 7.862, -5.61], [0.0, 0.0, -5.61], [0.0, 3.931, -5.61], [-3.93, 5.896, -4.171], [-3.93, 9.827, -4.171], [0.0, 1.965, -4.171], [0.0, 5.896, -4.171], [-1.965, 9.827, -2.731], [-5.896, 9.827, -2.731], [1.965, 5.896, -2.731], [-1.965, 5.896, -2.731], [-1.965, 7.862, -1.39], [-5.896, 7.862, -1.39], [1.965, 3.931, -1.39], [-1.965, 3.931, -1.39], [-3.93, 3.931, -0.048], [-3.93, 7.862, -0.048], [0.0, 0.0, -0.048], [0.0, 3.931, -0.048], [-3.93, 5.896, 1.39], [-3.93, 9.827, 1.39], [0.0, 1.965, 1.39], [0.0, 5.896, 1.39], [-1.965, 9.827, 2.83], [-5.896, 9.827, 2.83], [1.965, 5.896, 2.83], [-1.965, 5.896, 2.83], [-1.965, 7.862, 4.172], [-5.896, 7.862, 4.172], [1.965, 3.931, 4.172], [-1.965, 3.931, 4.172], [-3.93, 3.931, 5.513], [-3.93, 7.862, 5.513], [0.0, 0.0, 5.513], [0.0, 3.931, 5.513], [-3.924, 5.896, 7.004], [-3.906, 9.827, 6.938], [0.005, 1.958, 6.941], [-0.053, 5.899, 6.92], [1.905, 5.843, 8.3], [-5.854, 9.822, 8.368], [-5.916, 5.964, 8.45], [-1.944, 5.859, 8.47], [1.777, 3.917, 9.648], [-1.873, 7.886, 9.78], [-5.911, 7.942, 9.774], [-1.768, 3.763, 9.801], [-3.809, 4.854, 10.882], [-3.926, 7.882, 11.016], [0.09, 3.304, 11.102], [-0.965, 0.986, 11.391], [-0.627, 5.457, 11.798], [-2.568, 3.0, 11.939], [-6.445, 8.388, 12.003], [-1.632, 7.656, 12.246], [-4.324, 6.253, 12.81], [1.879, 2.662, 13.005], [-4.016, 8.897, 13.409], [-0.52, 2.09, 13.626], [-6.409, 6.736, 13.759], [0.851, 4.777, 13.81], [-2.093, 5.155, 13.773], [0.198, 7.142, 14.11], [3.358, 3.42, 14.864], [-1.613, 8.552, 14.85], [-6.287, 9.102, 14.972], [-3.373, 6.865, 15.031], [-0.869, 3.836, 15.297], [-3.219, 4.223, 16.271], [-5.895, 6.859, 16.302], [-3.963, 8.897, 16.312], [-0.73, 1.625, 16.332], [-1.222, 6.197, 16.248], [1.277, 3.646, 16.438], [-1.009, 3.967, 17.787], [-6.229, 9.178, 17.658], [-3.582, 6.548, 17.628], [0.985, 5.929, 17.752], [-4.251, 11.157, 17.697], [-1.62, 8.532, 17.673], [-0.655, 1.664, 18.991], [-5.86, 6.876, 18.968], [-3.283, 4.278, 19.07], [1.313, 3.634, 19.063], [-3.929, 8.843, 18.98], [-1.306, 6.254, 19.038], [-4.256, 11.15, 20.314], [-1.643, 8.545, 20.352], [0.984, 5.898, 20.433], [-6.223, 9.195, 20.337], [-3.561, 6.569, 20.354], [-0.976, 3.95, 20.433], [-3.999, 8.928, 21.717], [-1.315, 6.304, 21.734], [1.348, 3.537, 21.781], [-5.852, 6.976, 21.614], [-3.306, 4.301, 21.799], [-0.658, 1.546, 21.672]]}, "structure_relaxed_in_r2scan": {"lattice_angstrom": [[3.93, 3.931, 0.0], [-7.861, 7.861, 0.0], [0.08, 0.858, 39.034]], "species": ["Rh", "Rh", "Rh", "Rh", "Rh", "P", "P", "Rh", "Rh", "Rh", "Rh", "Rh", "Rh", "P", "Rh", "Ga", "P", "Ga", "P", "Rh", "Ga", "Rh", "Rh", "Rh", "Rh", "Ga", "As", "As", "As", "As", "Ga", "Ga", "Ga", "Ga", "P", "P", "P", "P", "Ga", "Ga", "Ga", "Ga", "As", "As", "As", "As", "Ga", "Ga", "Ga", "Ga", "P", "P", "P", "P", "Ga", "Ga", "Ga", "Ga", "As", "As", "As", "As", "Ga", "Ga", "Ga", "Ga", "P", "P", "P", "P", "Ga", "Ga", "Ga", "Ga", "As", "As", "As", "As", "Ga", "Ga", "Ga", "Ga", "P", "P", "P", "P", "Ga", "Ga", "Rh", "Ga", "Ga", "Rh", "Rh", "Rh", "Rh", "As", "Rh", "Rh", "As", "Rh", "Rh", "As", "Rh", "Rh", "Rh", "As", "As", "Rh", "Rh", "Rh", "Rh", "Rh", "Rh", "Rh", "Rh", "Rh", "Rh", "Rh", "Rh", "Rh", "Rh", "Rh", "Rh", "Rh", "Rh", "Rh", "Rh", "Rh", "Rh", "Rh", "Rh", "Rh", "Rh", "Rh", "Rh", "Rh", "Rh"], "cartesian_positions_angstrom": [[0.914, 4.967, -16.02], [-1.095, 3.096, -16.013], [-3.721, 5.777, -15.964], [-1.71, 7.689, -15.967], [-6.368, 8.086, -15.741], [-3.165, 9.53, -15.656], [-0.521, 1.084, -15.198], [-4.907, 10.692, -14.854], [-1.334, 5.284, -14.542], [-3.431, 3.518, -14.426], [-3.901, 8.0, -14.148], [-5.632, 5.862, -13.846], [0.421, 2.575, -13.75], [-3.394, 5.795, -13.676], [1.884, 5.087, -13.456], [-6.204, 8.286, -13.248], [-0.091, 5.961, -12.784], [-1.628, 3.397, -12.518], [2.08, 3.185, -12.371], [-3.778, 10.312, -12.093], [-2.396, 8.218, -12.132], [-2.121, 5.799, -11.753], [-0.085, 7.863, -11.499], [0.333, 4.125, -11.298], [-4.634, 7.534, -11.29], [-6.974, 8.164, -10.702], [-4.063, 9.396, -9.817], [-3.976, 5.743, -9.792], [-0.038, 6.05, -9.794], [0.028, 2.276, -9.671], [-2.04, 9.704, -8.351], [-2.01, 5.906, -8.307], [-1.971, 2.004, -8.319], [1.955, 2.022, -8.235], [-1.977, 7.829, -6.919], [-5.918, 7.82, -7.0], [1.984, 3.984, -6.942], [-1.965, 3.947, -6.952], [-3.93, 3.931, -5.61], [-3.93, 7.862, -5.61], [0.0, 0.0, -5.61], [0.0, 3.931, -5.61], [-3.93, 5.896, -4.171], [-3.93, 9.827, -4.171], [0.0, 1.965, -4.171], [0.0, 5.896, -4.171], [-1.965, 9.827, -2.731], [-5.896, 9.827, -2.731], [1.965, 5.896, -2.731], [-1.965, 5.896, -2.731], [-1.965, 7.862, -1.39], [-5.896, 7.862, -1.39], [1.965, 3.931, -1.39], [-1.965, 3.931, -1.39], [-3.93, 3.931, -0.048], [-3.93, 7.862, -0.048], [0.0, 0.0, -0.048], [0.0, 3.931, -0.048], [-3.93, 5.896, 1.39], [-3.93, 9.827, 1.39], [0.0, 1.965, 1.39], [0.0, 5.896, 1.39], [-1.965, 9.827, 2.83], [-5.896, 9.827, 2.83], [1.965, 5.896, 2.83], [-1.965, 5.896, 2.83], [-1.965, 7.862, 4.172], [-5.896, 7.862, 4.172], [1.965, 3.931, 4.172], [-1.965, 3.931, 4.172], [-3.93, 3.931, 5.513], [-3.93, 7.862, 5.513], [0.0, 0.0, 5.513], [0.0, 3.931, 5.513], [-3.946, 5.903, 6.997], [-3.934, 9.832, 6.938], [-0.005, 1.958, 6.953], [-0.067, 5.901, 6.918], [1.891, 5.853, 8.309], [-5.875, 9.824, 8.396], [-5.949, 5.982, 8.439], [-1.961, 5.863, 8.464], [1.748, 3.933, 9.665], [-1.903, 7.914, 9.744], [-5.894, 7.934, 9.794], [-1.766, 3.768, 9.806], [-3.852, 4.916, 10.778], [-3.956, 7.772, 11.078], [0.055, 3.36, 11.126], [-1.058, 1.066, 11.408], [-0.521, 5.574, 11.736], [-2.583, 3.256, 12.072], [-6.542, 8.35, 12.013], [-1.643, 7.718, 12.18], [-4.208, 6.097, 12.923], [1.924, 2.561, 13.009], [-4.012, 8.861, 13.389], [-0.506, 2.041, 13.64], [-6.375, 6.66, 13.71], [0.978, 4.691, 13.67], [-1.766, 5.457, 13.877], [0.184, 6.988, 14.181], [3.415, 3.397, 14.874], [-1.66, 8.446, 14.836], [-6.284, 9.062, 14.967], [-3.467, 6.765, 15.179], [-0.836, 3.798, 15.258], [-3.173, 4.26, 16.155], [-5.87, 6.797, 16.246], [-3.966, 8.898, 16.314], [-0.7, 1.608, 16.321], [-1.203, 6.255, 16.43], [1.294, 3.649, 16.398], [-0.985, 3.961, 17.765], [-6.204, 9.143, 17.649], [-3.572, 6.556, 17.655], [1.02, 5.932, 17.736], [-4.233, 11.153, 17.661], [-1.596, 8.528, 17.684], [-0.627, 1.663, 18.963], [-5.84, 6.86, 18.969], [-3.268, 4.282, 19.054], [1.319, 3.618, 19.051], [-3.934, 8.848, 19.008], [-1.289, 6.242, 19.047], [-4.243, 11.146, 20.278], [-1.637, 8.533, 20.343], [1.007, 5.881, 20.417], [-6.22, 9.196, 20.327], [-3.534, 6.596, 20.374], [-0.974, 3.93, 20.39], [-3.985, 8.962, 21.748], [-1.295, 6.28, 21.707], [1.38, 3.519, 21.776], [-5.815, 6.956, 21.574], [-3.306, 4.309, 21.778], [-0.65, 1.554, 21.635]]}}, {"contact_face": "(110)", "contact_strains_percent": [3.4, -2.5], "area_angstrom2": 92.7, "formula": "As29Ga55P31Rh91", "electron_barrier_eV": 1.04, "hole_barrier_eV": 0.77, "interface_energy_J_per_m2": -0.52, "rough_electron_barriers_at_the_semiconductors_upper_and_lower_faces_from_the_field_in_its_middle_eV": [1.1, 0.98], "depth_of_the_deepest_atom_whose_bonding_differs_from_the_bulks_angstrom": 4.1, "k_mesh": [4, 2, 1], "largest_force_eV_per_angstrom": 0.082, "relaxation_settled": true, "thickest_mixed_layer_angstrom": 4.6, "contact_atoms": 91, "contact_atoms_over_3.6_angstrom_from_the_semiconductors": 27, "structure_from_the_learned_potential": {"lattice_angstrom": [[0.0, 7.861, 0.0], [-11.791, 0.0, 0.0], [0.253, -2.248, 39.043]], "species": ["Rh", "Rh", "Rh", "Rh", "Rh", "Rh", "Rh", "Rh", "P", "P", "Rh", "Rh", "Rh", "Rh", "Rh", "Rh", "Rh", "Rh", "P", "P", "Rh", "Rh", "Rh", "Rh", "P", "P", "Ga", "Ga", "Rh", "Ga", "Rh", "Rh", "Rh", "Rh", "Rh", "Ga", "Rh", "Ga", "Ga", "Rh", "As", "As", "As", "As", "As", "As", "Ga", "Ga", "Ga", "Ga", "Ga", "Ga", "P", "P", "P", "P", "P", "P", "Ga", "Ga", "Ga", "Ga", "Ga", "Ga", "As", "As", "As", "As", "As", "As", "Ga", "Ga", "Ga", "Ga", "Ga", "Ga", "P", "P", "P", "P", "P", "P", "Ga", "Ga", "Ga", "Ga", "Ga", "Ga", "As", "As", "As", "As", "As", "As", "Ga", "Ga", "Ga", "Ga", "Ga", "Ga", "P", "P", "P", "P", "P", "P", "Ga", "Ga", "Ga", "Ga", "Ga", "Ga", "As", "As", "As", "As", "As", "As", "Ga", "Ga", "Ga", "Ga", "Ga", "Ga", "P", "P", "P", "P", "P", "P", "Rh", "Ga", "Ga", "Rh", "Rh", "Ga", "Ga", "Ga", "Rh", "Rh", "Rh", "Ga", "Rh", "Ga", "Rh", "Rh", "Rh", "Rh", "As", "Rh", "P", "Rh", "As", "As", "Rh", "As", "Rh", "Rh", "Rh", "Rh", "As", "Rh", "Rh", "Rh", "Rh", "Rh", "Rh", "Rh", "Rh", "Rh", "Rh", "Rh", "Rh", "Rh", "Rh", "Rh", "Rh", "Rh", "Rh", "Rh", "Rh", "Rh", "Rh", "Rh", "Rh", "Rh", "Rh", "Rh", "Rh", "Rh", "Rh", "Rh", "Rh", "Rh", "Rh", "Rh", "Rh", "Rh", "Rh", "Rh", "Rh", "Rh", "Rh", "Rh", "Rh", "Rh"], "cartesian_positions_angstrom": [[-9.93, 7.622, -16.203], [-0.68, 6.707, -16.181], [-11.203, 3.27, -16.186], [-2.109, 2.406, -16.107], [-8.663, 4.147, -16.087], [-6.016, 4.948, -16.062], [-7.439, 0.662, -16.053], [-4.72, 1.403, -15.971], [-5.83, 7.056, -15.326], [-2.113, 0.363, -15.206], [-3.631, 6.517, -15.099], [-1.246, 4.405, -14.671], [-6.777, 2.818, -14.62], [-4.013, 3.796, -14.594], [-9.51, 1.768, -14.616], [-10.606, 5.695, -14.571], [-7.908, 6.341, -14.515], [-0.399, 1.697, -13.936], [-10.918, 3.562, -13.814], [-10.697, 7.797, -13.57], [-1.21, 6.919, -13.562], [-5.902, 0.333, -13.431], [-3.089, 1.303, -13.355], [-8.779, 4.049, -13.302], [-2.755, 5.202, -13.276], [-5.08, 2.393, -13.183], [-6.285, 4.989, -13.187], [-8.244, 0.726, -12.836], [-4.33, 6.349, -12.229], [-1.553, 2.997, -12.125], [-9.413, 6.521, -12.082], [-6.899, 2.496, -11.753], [-3.913, 3.55, -11.596], [-11.076, 3.888, -11.462], [-11.771, 0.23, -11.449], [-2.452, 0.115, -11.308], [-1.849, 5.575, -10.991], [-5.644, 0.262, -10.981], [-8.594, 4.152, -10.873], [-6.601, 5.733, -10.7], [-11.341, 6.018, -10.359], [-4.15, 5.337, -10.02], [-8.395, 7.05, -9.968], [-11.661, 2.056, -9.871], [-3.879, 1.83, -9.822], [-7.797, 1.691, -9.626], [-1.908, 5.813, -8.496], [-1.855, 1.958, -8.365], [-6.068, 5.772, -8.329], [-9.85, 2.085, -8.284], [-5.797, 1.864, -8.218], [-9.96, 6.104, -8.245], [-9.857, 8.003, -6.884], [-9.81, 4.062, -6.984], [-5.879, 7.731, -6.951], [-5.901, 3.868, -6.943], [-1.945, 7.794, -7.057], [-1.963, 3.923, -6.997], [-7.861, 7.862, -5.61], [-7.861, 3.931, -5.61], [-3.93, 7.862, -5.61], [-3.93, 3.931, -5.61], [0.0, 0.0, -5.61], [0.0, 3.931, -5.61], [-7.861, 1.965, -4.171], [-7.861, 5.896, -4.171], [-3.93, 1.965, -4.171], [-3.93, 5.896, -4.171], [-11.791, 1.965, -4.171], [-11.791, 5.896, -4.171], [-9.826, 1.965, -2.731], [-9.826, 5.896, -2.731], [-5.896, 1.965, -2.731], [-5.896, 5.896, -2.731], [-1.965, 1.965, -2.731], [-1.965, 5.896, -2.731], [-9.826, 7.862, -1.39], [-9.826, 3.931, -1.39], [-5.896, 7.862, -1.39], [-5.896, 3.931, -1.39], [-1.965, 7.862, -1.39], [-1.965, 3.931, -1.39], [-7.861, 7.862, -0.048], [-7.861, 3.931, -0.048], [-3.93, 7.862, -0.048], [-3.93, 3.931, -0.048], [0.0, 0.0, -0.048], [0.0, 3.931, -0.048], [-7.861, 1.965, 1.39], [-7.861, 5.896, 1.39], [-3.93, 1.965, 1.39], [-3.93, 5.896, 1.39], [-11.791, 1.965, 1.39], [-11.791, 5.896, 1.39], [-9.826, 1.965, 2.83], [-9.826, 5.896, 2.83], [-5.896, 1.965, 2.83], [-5.896, 5.896, 2.83], [-1.965, 1.965, 2.83], [-1.965, 5.896, 2.83], [-9.826, 7.862, 4.172], [-9.826, 3.931, 4.172], [-5.896, 7.862, 4.172], [-5.896, 3.931, 4.172], [-1.965, 7.862, 4.172], [-1.965, 3.931, 4.172], [-7.861, 7.862, 5.513], [-7.861, 3.931, 5.513], [-3.93, 7.862, 5.513], [-3.93, 3.931, 5.513], [0.0, 0.0, 5.513], [0.0, 3.931, 5.513], [-7.992, 1.971, 6.951], [-7.771, 5.881, 6.992], [-3.927, 1.946, 6.893], [-3.84, 5.924, 6.917], [-11.925, 1.979, 6.992], [-11.76, 5.88, 7.015], [-5.933, 1.924, 8.166], [-5.74, 5.839, 8.391], [-9.743, 5.914, 8.423], [-9.999, 2.013, 8.448], [-1.949, 5.891, 8.481], [-2.097, 1.941, 8.516], [-2.553, 3.949, 9.8], [-9.647, 3.954, 9.781], [-9.74, 0.048, 9.816], [-1.923, 7.828, 9.85], [-4.925, 4.052, 9.872], [-6.09, 7.69, 9.899], [-5.738, 2.003, 10.51], [-7.849, 3.113, 11.052], [-11.712, 0.068, 11.137], [-7.939, 0.378, 11.153], [-9.883, 5.856, 11.22], [-3.612, 1.871, 11.713], [-3.724, 5.589, 11.83], [-7.464, 5.968, 11.925], [-1.998, 3.777, 12.016], [-5.269, 7.531, 12.007], [-5.769, 4.273, 12.088], [-11.288, 4.003, 12.153], [-2.424, 7.628, 12.104], [-9.566, 1.9, 12.588], [-0.212, 1.652, 13.072], [-0.043, 6.579, 13.221], [-8.592, 4.236, 13.295], [-9.213, 7.332, 13.542], [-6.874, 0.415, 13.638], [-4.945, 1.861, 13.868], [-2.143, 6.011, 13.903], [-3.744, 4.416, 14.138], [-2.429, 2.417, 14.198], [-6.34, 3.723, 14.397], [-0.76, 4.252, 14.559], [-10.229, 5.26, 14.708], [-4.388, 7.107, 14.734], [-6.959, 6.167, 14.746], [-8.326, 1.892, 14.846], [-1.827, 0.183, 14.838], [-10.764, 0.985, 15.031], [-10.377, 3.218, 16.135], [-11.618, 6.671, 16.115], [-6.327, 0.544, 16.209], [-2.524, 5.779, 16.241], [-8.934, 7.49, 16.231], [-3.784, 1.459, 16.251], [-7.801, 4.054, 16.279], [-5.138, 4.922, 16.269], [-1.153, 2.318, 16.329], [-4.429, 7.121, 17.574], [-3.152, 3.623, 17.587], [-1.849, 0.118, 17.593], [-7.044, 6.236, 17.593], [-5.745, 2.73, 17.591], [-9.718, 5.392, 17.58], [-8.326, 1.85, 17.577], [-0.545, 4.496, 17.55], [-10.959, 0.969, 17.559], [-5.085, 4.961, 18.879], [-3.808, 1.423, 18.92], [-2.47, 5.793, 18.923], [-7.73, 4.057, 18.908], [-6.393, 0.55, 18.938], [-10.332, 3.17, 18.865], [-9.02, 7.557, 18.908], [-1.176, 2.288, 18.936], [-11.683, 6.681, 18.867], [-5.738, 2.732, 20.266], [-4.437, 7.137, 20.33], [-3.129, 3.584, 20.277], [-8.33, 1.862, 20.26], [-7.076, 6.224, 20.259], [-11.005, 0.993, 20.215], [-9.694, 5.373, 20.23], [-1.841, 0.135, 20.276], [-0.501, 4.495, 20.227], [-6.44, 0.529, 21.648], [-5.04, 4.894, 21.525], [-3.792, 1.482, 21.71], [-9.058, 7.575, 21.58], [-7.723, 4.046, 21.617], [-11.637, 6.694, 21.58], [-10.292, 3.163, 21.521], [-2.491, 5.742, 21.599], [-1.153, 2.327, 21.58]]}, "structure_relaxed_in_r2scan": {"lattice_angstrom": [[0.0, 7.861, 0.0], [-11.791, 0.0, 0.0], [0.252, -2.255, 39.026]], "species": ["Rh", "Rh", "Rh", "Rh", "Rh", "Rh", "Rh", "Rh", "P", "P", "Rh", "Rh", "Rh", "Rh", "Rh", "Rh", "Rh", "Rh", "P", "P", "Rh", "Rh", "Rh", "Rh", "P", "P", "Ga", "Ga", "Rh", "Ga", "Rh", "Rh", "Rh", "Rh", "Rh", "Ga", "Rh", "Ga", "Ga", "Rh", "As", "As", "As", "As", "As", "As", "Ga", "Ga", "Ga", "Ga", "Ga", "Ga", "P", "P", "P", "P", "P", "P", "Ga", "Ga", "Ga", "Ga", "Ga", "Ga", "As", "As", "As", "As", "As", "As", "Ga", "Ga", "Ga", "Ga", "Ga", "Ga", "P", "P", "P", "P", "P", "P", "Ga", "Ga", "Ga", "Ga", "Ga", "Ga", "As", "As", "As", "As", "As", "As", "Ga", "Ga", "Ga", "Ga", "Ga", "Ga", "P", "P", "P", "P", "P", "P", "Ga", "Ga", "Ga", "Ga", "Ga", "Ga", "As", "As", "As", "As", "As", "As", "Ga", "Ga", "Ga", "Ga", "Ga", "Ga", "P", "P", "P", "P", "P", "P", "Rh", "Ga", "Ga", "Rh", "Rh", "Ga", "Ga", "Ga", "Rh", "Rh", "Rh", "Ga", "Rh", "Ga", "Rh", "Rh", "Rh", "Rh", "As", "Rh", "P", "Rh", "As", "As", "Rh", "As", "Rh", "Rh", "Rh", "Rh", "As", "Rh", "Rh", "Rh", "Rh", "Rh", "Rh", "Rh", "Rh", "Rh", "Rh", "Rh", "Rh", "Rh", "Rh", "Rh", "Rh", "Rh", "Rh", "Rh", "Rh", "Rh", "Rh", "Rh", "Rh", "Rh", "Rh", "Rh", "Rh", "Rh", "Rh", "Rh", "Rh", "Rh", "Rh", "Rh", "Rh", "Rh", "Rh", "Rh", "Rh", "Rh", "Rh", "Rh", "Rh", "Rh"], "cartesian_positions_angstrom": [[-9.94, 7.625, -16.149], [-0.699, 6.684, -16.18], [-11.224, 3.256, -16.152], [-2.111, 2.395, -16.096], [-8.672, 4.122, -16.065], [-6.028, 4.948, -16.048], [-7.406, 0.65, -16.052], [-4.744, 1.447, -15.974], [-5.809, 7.052, -15.302], [-2.082, 0.352, -15.221], [-3.605, 6.535, -15.039], [-1.249, 4.39, -14.634], [-6.748, 2.805, -14.603], [-4.016, 3.794, -14.576], [-9.456, 1.817, -14.632], [-10.596, 5.653, -14.592], [-7.925, 6.34, -14.549], [-0.356, 1.693, -13.972], [-10.878, 3.547, -13.79], [-10.663, 7.8, -13.62], [-1.157, 6.917, -13.561], [-5.919, 0.308, -13.397], [-3.046, 1.302, -13.384], [-8.737, 4.067, -13.27], [-2.74, 5.213, -13.266], [-5.051, 2.342, -13.178], [-6.279, 4.969, -13.231], [-8.244, 0.743, -12.815], [-4.352, 6.276, -12.215], [-1.52, 2.893, -12.1], [-9.433, 6.519, -12.126], [-6.874, 2.488, -11.742], [-3.886, 3.51, -11.608], [-11.087, 3.942, -11.458], [-11.735, 0.321, -11.468], [-2.416, 0.046, -11.381], [-1.857, 5.516, -10.989], [-5.594, 0.207, -10.963], [-8.611, 4.114, -10.839], [-6.626, 5.68, -10.693], [-11.385, 6.09, -10.334], [-4.154, 5.258, -10.0], [-8.401, 7.056, -9.991], [-11.659, 2.1, -9.854], [-3.939, 1.822, -9.794], [-7.823, 1.677, -9.633], [-1.928, 5.818, -8.484], [-1.871, 1.959, -8.367], [-6.056, 5.774, -8.33], [-9.845, 2.106, -8.267], [-5.837, 1.891, -8.198], [-9.972, 6.122, -8.264], [-9.86, 8.009, -6.886], [-9.81, 4.085, -6.98], [-5.881, 7.745, -6.946], [-5.906, 3.881, -6.922], [-1.946, 7.806, -7.052], [-1.967, 3.921, -6.992], [-7.861, 7.862, -5.61], [-7.861, 3.931, -5.61], [-3.93, 7.862, -5.61], [-3.93, 3.931, -5.61], [0.0, 0.0, -5.61], [0.0, 3.931, -5.61], [-7.861, 1.965, -4.171], [-7.861, 5.896, -4.171], [-3.93, 1.965, -4.171], [-3.93, 5.896, -4.171], [-11.791, 1.965, -4.171], [-11.791, 5.896, -4.171], [-9.826, 1.965, -2.731], [-9.826, 5.896, -2.731], [-5.896, 1.965, -2.731], [-5.896, 5.896, -2.731], [-1.965, 1.965, -2.731], [-1.965, 5.896, -2.731], [-9.826, 7.862, -1.39], [-9.826, 3.931, -1.39], [-5.896, 7.862, -1.39], [-5.896, 3.931, -1.39], [-1.965, 7.862, -1.39], [-1.965, 3.931, -1.39], [-7.861, 7.862, -0.048], [-7.861, 3.931, -0.048], [-3.93, 7.862, -0.048], [-3.93, 3.931, -0.048], [0.0, 0.0, -0.048], [0.0, 3.931, -0.048], [-7.861, 1.965, 1.39], [-7.861, 5.896, 1.39], [-3.93, 1.965, 1.39], [-3.93, 5.896, 1.39], [-11.791, 1.965, 1.39], [-11.791, 5.896, 1.39], [-9.826, 1.965, 2.83], [-9.826, 5.896, 2.83], [-5.896, 1.965, 2.83], [-5.896, 5.896, 2.83], [-1.965, 1.965, 2.83], [-1.965, 5.896, 2.83], [-9.826, 7.862, 4.172], [-9.826, 3.931, 4.172], [-5.896, 7.862, 4.172], [-5.896, 3.931, 4.172], [-1.965, 7.862, 4.172], [-1.965, 3.931, 4.172], [-7.861, 7.862, 5.513], [-7.861, 3.931, 5.513], [-3.93, 7.862, 5.513], [-3.93, 3.931, 5.513], [0.0, 0.0, 5.513], [0.0, 3.931, 5.513], [-8.014, 1.974, 6.945], [-7.773, 5.885, 6.993], [-3.926, 1.957, 6.889], [-3.841, 5.927, 6.921], [-11.923, 1.979, 6.99], [-11.759, 5.888, 7.01], [-5.951, 1.968, 8.146], [-5.741, 5.832, 8.406], [-9.748, 5.933, 8.434], [-10.006, 2.02, 8.472], [-1.945, 5.901, 8.485], [-2.102, 1.965, 8.516], [-2.53, 3.966, 9.821], [-9.606, 3.975, 9.761], [-9.742, 0.064, 9.823], [-1.904, 7.852, 9.839], [-4.894, 4.072, 9.892], [-6.075, 7.676, 9.952], [-5.718, 2.004, 10.476], [-7.813, 3.128, 11.025], [-11.711, 0.075, 11.153], [-7.927, 0.364, 11.169], [-9.841, 5.846, 11.209], [-3.582, 1.856, 11.688], [-3.725, 5.586, 11.818], [-7.458, 5.974, 11.992], [-1.967, 3.784, 12.048], [-5.239, 7.556, 12.061], [-5.774, 4.262, 12.101], [-11.267, 4.019, 12.178], [-2.404, 7.616, 12.092], [-9.536, 1.914, 12.587], [-0.157, 1.632, 13.109], [-0.032, 6.527, 13.211], [-8.64, 4.228, 13.271], [-9.227, 7.405, 13.543], [-6.858, 0.396, 13.673], [-4.908, 1.862, 13.869], [-2.121, 5.97, 13.888], [-3.781, 4.424, 14.114], [-2.434, 2.411, 14.172], [-6.366, 3.693, 14.383], [-0.744, 4.235, 14.588], [-10.209, 5.27, 14.775], [-4.405, 7.105, 14.749], [-6.994, 6.144, 14.727], [-8.283, 1.91, 14.855], [-1.843, 0.159, 14.809], [-10.756, 0.979, 15.1], [-10.36, 3.205, 16.139], [-11.664, 6.66, 16.121], [-6.332, 0.525, 16.206], [-2.554, 5.754, 16.222], [-8.947, 7.46, 16.215], [-3.798, 1.436, 16.238], [-7.777, 4.054, 16.289], [-5.151, 4.906, 16.254], [-1.197, 2.289, 16.304], [-4.437, 7.094, 17.573], [-3.158, 3.607, 17.582], [-1.853, 0.093, 17.583], [-7.038, 6.226, 17.601], [-5.741, 2.718, 17.596], [-9.726, 5.376, 17.572], [-8.333, 1.844, 17.587], [-0.544, 4.466, 17.539], [-10.961, 0.958, 17.562], [-5.089, 4.934, 18.885], [-3.809, 1.411, 18.913], [-2.47, 5.772, 18.913], [-7.736, 4.047, 18.917], [-6.407, 0.548, 18.93], [-10.342, 3.158, 18.869], [-9.022, 7.537, 18.904], [-1.179, 2.261, 18.909], [-11.706, 6.658, 18.866], [-5.726, 2.725, 20.271], [-4.443, 7.108, 20.312], [-3.148, 3.566, 20.288], [-8.33, 1.852, 20.276], [-7.097, 6.22, 20.259], [-11.012, 0.976, 20.22], [-9.701, 5.359, 20.247], [-1.844, 0.126, 20.272], [-0.488, 4.466, 20.217], [-6.452, 0.518, 21.651], [-5.046, 4.894, 21.546], [-3.794, 1.458, 21.685], [-9.067, 7.556, 21.578], [-7.733, 4.034, 21.625], [-11.647, 6.676, 21.561], [-10.298, 3.162, 21.541], [-2.498, 5.742, 21.59], [-1.156, 2.3, 21.56]]}}, {"contact_face": "(110)", "contact_strains_percent": [3.4, -2.5], "area_angstrom2": 61.8, "formula": "As19Ga37P21Rh61", "electron_barrier_eV": 1.25, "hole_barrier_eV": 0.56, "interface_energy_J_per_m2": -0.43, "rough_electron_barriers_at_the_semiconductors_upper_and_lower_faces_from_the_field_in_its_middle_eV": [1.35, 1.16], "k_mesh": [4, 4, 1], "largest_force_eV_per_angstrom": 0.126, "relaxation_settled": true, "thickest_mixed_layer_angstrom": 2.9, "contact_atoms": 61, "contact_atoms_over_3.6_angstrom_from_the_semiconductors": 24, "structure_from_the_learned_potential": {"lattice_angstrom": [[7.861, 0.0, 0.0], [0.0, 7.861, 0.0], [2.4, -0.672, 39.232]], "species": ["Rh", "Rh", "Rh", "Rh", "Rh", "Rh", "Rh", "Rh", "Rh", "Rh", "P", "P", "P", "P", "Rh", "Rh", "Rh", "Rh", "Ga", "Rh", "Rh", "Rh", "Ga", "Ga", "Rh", "Rh", "Ga", "As", "As", "As", "As", "Ga", "Ga", "Ga", "Ga", "P", "P", "P", "P", "Ga", "Ga", "Ga", "Ga", "As", "As", "As", "As", "Ga", "Ga", "Ga", "Ga", "P", "P", "P", "P", "Ga", "Ga", "Ga", "Ga", "As", "As", "As", "As", "Ga", "Ga", "Ga", "Ga", "P", "P", "P", "P", "Ga", "Ga", "Ga", "Ga", "As", "As", "As", "As", "Ga", "Ga", "Ga", "Ga", "P", "P", "P", "P", "Ga", "Ga", "Ga", "Ga", "Rh", "As", "As", "Rh", "Rh", "Rh", "As", "Rh", "Rh", "Ga", "P", "Rh", "Rh", "Rh", "Rh", "Rh", "Rh", "Rh", "Rh", "Rh", "Rh", "Rh", "Rh", "Rh", "Rh", "Rh", "Rh", "Rh", "Rh", "Rh", "Rh", "Rh", "Rh", "Rh", "Rh", "Rh", "Rh", "Rh", "Rh", "Rh", "Rh", "Rh", "Rh", "Rh", "Rh", "Rh", "Rh"], "cartesian_positions_angstrom": [[7.098, 3.963, -16.217], [3.141, 1.288, -16.175], [3.043, 3.96, -16.09], [6.964, 6.573, -16.074], [6.914, 1.359, -15.992], [3.172, 6.559, -16.003], [1.109, 2.442, -14.719], [1.03, 5.347, -14.692], [5.223, 3.462, -14.508], [4.874, 0.105, -14.334], [4.325, 5.639, -14.294], [7.642, 7.827, -14.26], [3.311, 1.862, -14.015], [7.427, 3.822, -13.766], [1.96, 7.761, -13.754], [2.905, 4.012, -13.332], [6.525, 5.943, -13.315], [6.8, 1.715, -13.064], [1.42, 5.618, -12.153], [1.473, 2.078, -12.091], [3.911, 6.184, -11.973], [4.234, 1.806, -11.918], [5.184, 4.051, -11.853], [5.66, 7.768, -11.538], [0.166, 7.682, -11.373], [7.566, 3.959, -11.423], [2.579, 0.145, -11.119], [0.04, 1.952, -9.969], [7.761, 5.818, -9.8], [3.867, 5.317, -9.668], [3.936, 2.646, -9.662], [5.958, 2.037, -8.36], [1.902, 2.021, -8.332], [1.841, 5.799, -8.308], [5.859, 5.853, -8.289], [5.875, 0.023, -7.026], [5.933, 3.928, -6.914], [1.98, 7.846, -7.034], [1.936, 3.906, -6.9], [0.0, 0.0, -5.61], [7.861, 3.931, -5.61], [3.93, 7.862, -5.61], [3.93, 3.931, -5.61], [0.0, 1.965, -4.171], [0.0, 5.896, -4.171], [3.93, 1.965, -4.171], [3.93, 5.896, -4.171], [5.896, 1.965, -2.731], [5.896, 5.896, -2.731], [1.965, 1.965, -2.731], [1.965, 5.896, -2.731], [5.896, 0.0, -1.39], [5.896, 3.931, -1.39], [1.965, 7.862, -1.39], [1.965, 3.931, -1.39], [0.0, 0.0, -0.048], [7.861, 3.931, -0.048], [3.93, 7.862, -0.048], [3.93, 3.931, -0.048], [0.0, 1.965, 1.39], [0.0, 5.896, 1.39], [3.93, 1.965, 1.39], [3.93, 5.896, 1.39], [5.896, 1.965, 2.83], [5.896, 5.896, 2.83], [1.965, 1.965, 2.83], [1.965, 5.896, 2.83], [5.896, 0.0, 4.172], [5.896, 3.931, 4.172], [1.965, 7.862, 4.172], [1.965, 3.931, 4.172], [0.0, 0.0, 5.513], [7.861, 3.931, 5.513], [3.93, 7.862, 5.513], [3.93, 3.931, 5.513], [-0.074, 1.966, 6.919], [-0.006, 5.901, 6.977], [3.931, 1.959, 6.93], [4.009, 5.895, 6.976], [1.921, 1.98, 8.27], [2.012, 5.859, 8.344], [5.856, 1.944, 8.436], [5.939, 5.902, 8.536], [1.826, 0.024, 9.59], [2.011, 3.89, 9.651], [5.972, 3.864, 9.814], [5.843, 0.042, 9.861], [7.864, 0.335, 11.076], [3.922, 3.787, 11.095], [0.155, 3.533, 11.107], [2.935, 0.809, 11.44], [5.244, 0.183, 12.133], [1.22, 5.826, 12.44], [5.909, 5.78, 12.605], [3.57, 5.641, 12.805], [0.807, 1.855, 12.846], [3.717, 2.387, 13.15], [6.307, 2.08, 13.274], [7.539, 4.318, 13.524], [7.597, 7.306, 13.572], [3.451, 7.812, 14.021], [3.451, 4.205, 14.441], [1.68, 5.902, 14.904], [5.466, 5.926, 15.003], [5.599, 0.664, 15.083], [1.534, 3.227, 15.11], [5.486, 3.315, 15.182], [1.466, 0.686, 15.229], [7.473, 4.586, 16.417], [7.456, 7.195, 16.431], [3.52, 1.967, 16.464], [3.513, 7.24, 16.532], [3.523, 4.664, 16.605], [7.44, 1.971, 16.58], [5.48, 0.668, 17.77], [1.555, 0.668, 17.854], [5.494, 3.296, 17.849], [1.542, 3.296, 17.798], [5.5, 5.917, 17.815], [1.542, 5.92, 17.794], [3.525, 1.985, 19.113], [7.449, 1.979, 19.191], [3.527, 4.603, 19.233], [7.451, 4.611, 19.124], [3.514, 7.223, 19.184], [7.45, 7.216, 19.14], [1.557, 3.296, 20.426], [5.466, 3.298, 20.52], [1.555, 5.921, 20.505], [5.491, 5.925, 20.505], [1.549, 0.676, 20.55], [5.465, 0.673, 20.428], [7.446, 4.585, 21.804], [3.541, 4.638, 21.837], [7.459, 7.22, 21.801], [3.511, 7.23, 21.843], [7.44, 1.998, 21.832], [3.538, 1.961, 21.789]]}, "structure_relaxed_in_r2scan": {"lattice_angstrom": [[7.861, 0.0, 0.0], [0.0, 7.861, 0.0], [2.426, -0.626, 39.256]], "species": ["Rh", "Rh", "Rh", "Rh", "Rh", "Rh", "Rh", "Rh", "Rh", "Rh", "P", "P", "P", "P", "Rh", "Rh", "Rh", "Rh", "Ga", "Rh", "Rh", "Rh", "Ga", "Ga", "Rh", "Rh", "Ga", "As", "As", "As", "As", "Ga", "Ga", "Ga", "Ga", "P", "P", "P", "P", "Ga", "Ga", "Ga", "Ga", "As", "As", "As", "As", "Ga", "Ga", "Ga", "Ga", "P", "P", "P", "P", "Ga", "Ga", "Ga", "Ga", "As", "As", "As", "As", "Ga", "Ga", "Ga", "Ga", "P", "P", "P", "P", "Ga", "Ga", "Ga", "Ga", "As", "As", "As", "As", "Ga", "Ga", "Ga", "Ga", "P", "P", "P", "P", "Ga", "Ga", "Ga", "Ga", "Rh", "As", "As", "Rh", "Rh", "Rh", "As", "Rh", "Rh", "Ga", "P", "Rh", "Rh", "Rh", "Rh", "Rh", "Rh", "Rh", "Rh", "Rh", "Rh", "Rh", "Rh", "Rh", "Rh", "Rh", "Rh", "Rh", "Rh", "Rh", "Rh", "Rh", "Rh", "Rh", "Rh", "Rh", "Rh", "Rh", "Rh", "Rh", "Rh", "Rh", "Rh", "Rh", "Rh", "Rh", "Rh"], "cartesian_positions_angstrom": [[7.108, 3.928, -16.162], [3.108, 1.205, -16.194], [3.066, 3.887, -16.086], [6.953, 6.54, -16.096], [6.97, 1.301, -16.026], [3.151, 6.495, -16.032], [1.14, 2.413, -14.71], [1.031, 5.405, -14.708], [5.245, 3.509, -14.443], [4.944, 0.074, -14.461], [4.329, 5.678, -14.268], [7.796, 7.76, -14.309], [3.438, 1.938, -14.129], [7.484, 3.808, -13.738], [2.118, 7.826, -13.719], [2.888, 4.049, -13.372], [6.576, 5.951, -13.315], [6.844, 1.647, -13.165], [1.436, 5.667, -12.16], [1.484, 2.133, -12.068], [3.904, 6.19, -11.958], [4.216, 1.854, -11.998], [5.202, 4.083, -11.829], [5.668, 7.805, -11.64], [0.18, 7.711, -11.363], [7.589, 3.981, -11.409], [2.603, 0.186, -11.094], [0.046, 1.978, -9.943], [7.738, 5.833, -9.792], [3.864, 5.305, -9.654], [3.913, 2.651, -9.685], [5.928, 2.034, -8.366], [1.886, 2.027, -8.316], [1.834, 5.804, -8.305], [5.833, 5.864, -8.265], [5.869, 0.032, -7.011], [5.931, 3.926, -6.914], [1.977, 7.85, -7.027], [1.937, 3.916, -6.894], [0.0, 0.0, -5.61], [7.861, 3.931, -5.61], [3.93, 7.862, -5.61], [3.93, 3.931, -5.61], [0.0, 1.965, -4.171], [0.0, 5.896, -4.171], [3.93, 1.965, -4.171], [3.93, 5.896, -4.171], [5.896, 1.965, -2.731], [5.896, 5.896, -2.731], [1.965, 1.965, -2.731], [1.965, 5.896, -2.731], [5.896, 0.0, -1.39], [5.896, 3.931, -1.39], [1.965, 7.862, -1.39], [1.965, 3.931, -1.39], [0.0, 0.0, -0.048], [7.861, 3.931, -0.048], [3.93, 7.862, -0.048], [3.93, 3.931, -0.048], [0.0, 1.965, 1.39], [0.0, 5.896, 1.39], [3.93, 1.965, 1.39], [3.93, 5.896, 1.39], [5.896, 1.965, 2.83], [5.896, 5.896, 2.83], [1.965, 1.965, 2.83], [1.965, 5.896, 2.83], [5.896, 0.0, 4.172], [5.896, 3.931, 4.172], [1.965, 7.862, 4.172], [1.965, 3.931, 4.172], [0.0, 0.0, 5.513], [7.861, 3.931, 5.513], [3.93, 7.862, 5.513], [3.93, 3.931, 5.513], [-0.075, 1.963, 6.926], [-0.013, 5.908, 6.977], [3.925, 1.963, 6.931], [4.006, 5.895, 6.974], [1.917, 1.986, 8.281], [2.005, 5.872, 8.336], [5.845, 1.932, 8.432], [5.934, 5.914, 8.536], [1.854, 0.029, 9.606], [1.995, 3.91, 9.653], [5.963, 3.862, 9.789], [5.832, 0.046, 9.887], [7.854, 0.356, 11.052], [3.927, 3.82, 11.07], [0.132, 3.53, 11.106], [2.922, 0.843, 11.479], [5.221, 0.194, 12.194], [1.234, 5.844, 12.519], [5.88, 5.799, 12.671], [3.565, 5.565, 12.862], [0.796, 1.852, 12.85], [3.774, 2.444, 13.122], [6.321, 2.048, 13.32], [7.526, 4.338, 13.499], [7.576, 7.291, 13.598], [3.445, 7.795, 14.024], [3.426, 4.14, 14.515], [1.636, 5.872, 15.011], [5.532, 5.9, 15.085], [5.566, 0.651, 15.135], [1.493, 3.205, 15.114], [5.498, 3.296, 15.211], [1.492, 0.677, 15.22], [7.492, 4.583, 16.472], [7.49, 7.202, 16.471], [3.516, 1.966, 16.484], [3.547, 7.234, 16.51], [3.563, 4.671, 16.625], [7.449, 1.958, 16.592], [5.497, 0.663, 17.811], [1.563, 0.664, 17.852], [5.503, 3.28, 17.863], [1.566, 3.288, 17.826], [5.536, 5.905, 17.844], [1.58, 5.906, 17.833], [3.528, 1.966, 19.157], [7.459, 1.975, 19.21], [3.537, 4.583, 19.249], [7.468, 4.596, 19.161], [3.529, 7.212, 19.175], [7.467, 7.21, 19.165], [1.568, 3.288, 20.48], [5.496, 3.294, 20.529], [1.564, 5.907, 20.527], [5.513, 5.917, 20.514], [1.57, 0.66, 20.538], [5.476, 0.674, 20.466], [7.476, 4.571, 21.851], [3.576, 4.631, 21.866], [7.47, 7.219, 21.823], [3.525, 7.214, 21.838], [7.478, 1.983, 21.869], [3.549, 1.963, 21.821]]}}, {"contact_face": "(100)", "contact_strains_percent": [-2.5, -2.5], "area_angstrom2": 61.8, "formula": "As20Ga36P20Rh63", "electron_barrier_eV": 1.14, "hole_barrier_eV": 0.67, "interface_energy_J_per_m2": -0.37, "depth_of_the_deepest_atom_whose_bonding_differs_from_the_bulks_angstrom": 4.2, "k_mesh": [4, 4, 1], "largest_force_eV_per_angstrom": 0.103, "relaxation_settled": true, "thickest_mixed_layer_angstrom": 3.7, "contact_atoms": 63, "contact_atoms_over_3.6_angstrom_from_the_semiconductors": 24, "structure_from_the_learned_potential": {"lattice_angstrom": [[7.861, 0.0, 0.0], [0.0, 7.861, 0.0], [-2.317, 3.057, 39.442]], "species": ["Rh", "Rh", "Rh", "Rh", "Rh", "Rh", "Rh", "Rh", "P", "P", "P", "P", "Rh", "Rh", "Rh", "Rh", "Rh", "Rh", "Rh", "Rh", "Ga", "Ga", "Ga", "Ga", "As", "As", "As", "As", "Ga", "Ga", "Ga", "Ga", "P", "P", "P", "P", "Ga", "Ga", "Ga", "Ga", "As", "As", "As", "As", "Ga", "Ga", "Ga", "Ga", "P", "P", "P", "P", "Ga", "Ga", "Ga", "Ga", "As", "As", "As", "As", "Ga", "Ga", "Ga", "Ga", "P", "P", "P", "P", "Ga", "Ga", "Ga", "Ga", "As", "As", "As", "As", "Ga", "Ga", "Ga", "Ga", "P", "P", "P", "P", "Rh", "Rh", "Ga", "Rh", "Rh", "Ga", "Rh", "As", "Ga", "As", "Rh", "Rh", "Rh", "Rh", "Rh", "Rh", "Ga", "As", "As", "Rh", "Rh", "Rh", "Rh", "Rh", "Rh", "Rh", "Rh", "Rh", "Rh", "Rh", "Rh", "Rh", "Rh", "Rh", "Rh", "Rh", "Rh", "Rh", "Rh", "Rh", "Rh", "Rh", "Rh", "Rh", "Rh", "Rh", "Rh", "Rh", "Rh", "Rh", "Rh", "Rh", "Rh", "Rh", "Rh"], "cartesian_positions_angstrom": [[7.23, 4.534, -15.528], [4.557, 4.535, -15.525], [7.234, 7.248, -15.525], [4.558, 7.247, -15.53], [1.965, 3.983, -15.408], [1.966, 7.815, -15.388], [7.856, 1.963, -15.235], [3.938, 1.962, -15.242], [5.896, 5.889, -14.18], [1.965, 5.895, -14.148], [5.896, 1.959, -13.995], [1.967, 1.955, -13.841], [0.025, 5.89, -13.054], [3.905, 5.892, -13.054], [5.895, 7.838, -12.954], [5.896, 3.94, -12.953], [1.965, 3.943, -12.713], [1.963, 7.835, -12.697], [7.849, 1.959, -12.51], [3.944, 1.959, -12.515], [7.75, 7.668, -11.266], [7.761, 4.113, -11.271], [4.031, 4.112, -11.273], [4.036, 7.67, -11.267], [0.0, 1.958, -9.888], [3.93, 1.958, -9.889], [7.839, 5.889, -9.603], [3.95, 5.888, -9.605], [1.965, 1.965, -8.418], [5.895, 1.966, -8.414], [1.965, 5.895, -8.225], [5.894, 5.894, -8.178], [5.895, 0.046, -6.953], [5.895, 3.881, -6.952], [1.965, 7.899, -6.966], [1.966, 3.89, -6.966], [0.0, 0.0, -5.61], [7.861, 3.931, -5.61], [3.93, 7.862, -5.61], [3.93, 3.931, -5.61], [0.0, 1.965, -4.171], [0.0, 5.896, -4.171], [3.93, 1.965, -4.171], [3.93, 5.896, -4.171], [5.896, 1.965, -2.731], [5.896, 5.896, -2.731], [1.965, 1.965, -2.731], [1.965, 5.896, -2.731], [5.896, 0.0, -1.39], [5.896, 3.931, -1.39], [1.965, 7.862, -1.39], [1.965, 3.931, -1.39], [0.0, 0.0, -0.048], [7.861, 3.931, -0.048], [3.93, 7.862, -0.048], [3.93, 3.931, -0.048], [0.0, 1.965, 1.39], [0.0, 5.896, 1.39], [3.93, 1.965, 1.39], [3.93, 5.896, 1.39], [5.896, 1.965, 2.83], [5.896, 5.896, 2.83], [1.965, 1.965, 2.83], [1.965, 5.896, 2.83], [5.896, 0.0, 4.172], [5.896, 3.931, 4.172], [1.965, 7.862, 4.172], [1.965, 3.931, 4.172], [0.0, 0.0, 5.513], [7.861, 3.931, 5.513], [3.93, 7.862, 5.513], [3.93, 3.931, 5.513], [-0.053, 1.948, 6.941], [0.01, 5.91, 6.978], [3.889, 1.966, 6.918], [4.018, 5.898, 6.993], [2.009, 5.836, 8.334], [1.925, 1.879, 8.338], [5.82, 2.015, 8.361], [5.977, 5.914, 8.54], [5.731, 0.119, 9.76], [5.994, 3.888, 9.806], [1.864, 3.752, 9.813], [2.112, 0.12, 10.046], [2.06, 5.821, 10.799], [3.918, 3.626, 10.893], [7.259, 1.258, 11.187], [0.04, 3.681, 11.163], [3.971, 0.207, 11.27], [4.432, 5.722, 11.925], [1.252, 0.162, 12.199], [7.765, 5.83, 12.257], [2.086, 2.54, 12.255], [4.87, 2.135, 12.475], [3.716, 3.916, 13.862], [5.929, 6.263, 13.849], [6.57, 1.198, 13.865], [3.506, 0.942, 14.055], [0.823, 3.608, 14.096], [0.987, 6.292, 14.281], [6.221, 3.767, 14.303], [3.496, 6.352, 14.45], [1.042, 1.097, 14.482], [4.888, 2.365, 16.084], [7.476, 7.65, 16.139], [4.926, 7.641, 16.14], [2.301, 2.405, 16.147], [2.268, 4.956, 16.162], [7.508, 5.038, 16.19], [4.892, 5.011, 16.192], [7.494, 2.41, 16.243], [2.284, 7.634, 16.265], [0.961, 1.091, 18.156], [0.96, 6.326, 18.112], [0.956, 3.7, 18.096], [6.186, 1.093, 18.099], [6.19, 6.328, 18.082], [6.186, 3.698, 18.11], [3.589, 1.092, 18.134], [3.59, 6.33, 18.137], [3.598, 3.689, 18.095], [7.504, 7.652, 20.054], [7.506, 5.013, 20.011], [7.499, 2.382, 20.066], [4.885, 7.637, 20.08], [4.877, 5.01, 20.051], [4.882, 2.387, 20.098], [2.273, 7.639, 20.056], [2.29, 5.014, 20.041], [2.27, 2.396, 20.066], [6.198, 6.3, 21.917], [6.202, 3.729, 21.929], [6.234, 1.081, 22.06], [3.576, 6.283, 22.069], [3.576, 3.746, 22.053], [3.573, 1.082, 21.988], [0.958, 6.303, 21.912], [0.956, 3.727, 21.92], [0.92, 1.083, 22.06]]}, "structure_relaxed_in_r2scan": {"lattice_angstrom": [[7.861, 0.0, 0.0], [0.0, 7.861, 0.0], [-2.321, 3.061, 39.449]], "species": ["Rh", "Rh", "Rh", "Rh", "Rh", "Rh", "Rh", "Rh", "P", "P", "P", "P", "Rh", "Rh", "Rh", "Rh", "Rh", "Rh", "Rh", "Rh", "Ga", "Ga", "Ga", "Ga", "As", "As", "As", "As", "Ga", "Ga", "Ga", "Ga", "P", "P", "P", "P", "Ga", "Ga", "Ga", "Ga", "As", "As", "As", "As", "Ga", "Ga", "Ga", "Ga", "P", "P", "P", "P", "Ga", "Ga", "Ga", "Ga", "As", "As", "As", "As", "Ga", "Ga", "Ga", "Ga", "P", "P", "P", "P", "Ga", "Ga", "Ga", "Ga", "As", "As", "As", "As", "Ga", "Ga", "Ga", "Ga", "P", "P", "P", "P", "Rh", "Rh", "Ga", "Rh", "Rh", "Ga", "Rh", "As", "Ga", "As", "Rh", "Rh", "Rh", "Rh", "Rh", "Rh", "Ga", "As", "As", "Rh", "Rh", "Rh", "Rh", "Rh", "Rh", "Rh", "Rh", "Rh", "Rh", "Rh", "Rh", "Rh", "Rh", "Rh", "Rh", "Rh", "Rh", "Rh", "Rh", "Rh", "Rh", "Rh", "Rh", "Rh", "Rh", "Rh", "Rh", "Rh", "Rh", "Rh", "Rh", "Rh", "Rh", "Rh", "Rh"], "cartesian_positions_angstrom": [[7.23, 4.543, -15.493], [4.566, 4.537, -15.492], [7.224, 7.246, -15.494], [4.564, 7.24, -15.498], [1.971, 3.97, -15.37], [1.968, 7.812, -15.357], [7.842, 1.961, -15.204], [3.957, 1.96, -15.217], [5.898, 5.894, -14.128], [1.959, 5.887, -14.124], [5.896, 1.96, -13.979], [1.968, 1.959, -13.85], [0.028, 5.892, -13.026], [3.899, 5.892, -13.038], [5.895, 7.843, -12.948], [5.894, 3.94, -12.953], [1.964, 3.959, -12.705], [1.966, 7.822, -12.699], [7.856, 1.962, -12.52], [3.937, 1.96, -12.527], [7.723, 7.704, -11.25], [7.719, 4.081, -11.253], [4.067, 4.083, -11.256], [4.068, 7.699, -11.253], [0.002, 1.962, -9.866], [3.928, 1.961, -9.87], [7.852, 5.891, -9.634], [3.94, 5.89, -9.633], [1.967, 1.963, -8.411], [5.894, 1.964, -8.41], [1.966, 5.894, -8.234], [5.895, 5.894, -8.204], [5.896, 0.04, -6.959], [5.896, 3.887, -6.958], [1.965, 7.895, -6.966], [1.965, 3.893, -6.966], [0.0, 0.0, -5.61], [7.861, 3.931, -5.61], [3.93, 7.862, -5.61], [3.93, 3.931, -5.61], [0.0, 1.965, -4.171], [0.0, 5.896, -4.171], [3.93, 1.965, -4.171], [3.93, 5.896, -4.171], [5.896, 1.965, -2.731], [5.896, 5.896, -2.731], [1.965, 1.965, -2.731], [1.965, 5.896, -2.731], [5.896, 0.0, -1.39], [5.896, 3.931, -1.39], [1.965, 7.862, -1.39], [1.965, 3.931, -1.39], [0.0, 0.0, -0.048], [7.861, 3.931, -0.048], [3.93, 7.862, -0.048], [3.93, 3.931, -0.048], [0.0, 1.965, 1.39], [0.0, 5.896, 1.39], [3.93, 1.965, 1.39], [3.93, 5.896, 1.39], [5.896, 1.965, 2.83], [5.896, 5.896, 2.83], [1.965, 1.965, 2.83], [1.965, 5.896, 2.83], [5.896, 0.0, 4.172], [5.896, 3.931, 4.172], [1.965, 7.862, 4.172], [1.965, 3.931, 4.172], [0.0, 0.0, 5.513], [7.861, 3.931, 5.513], [3.93, 7.862, 5.513], [3.93, 3.931, 5.513], [-0.06, 1.946, 6.945], [0.015, 5.906, 6.977], [3.873, 1.966, 6.917], [4.033, 5.899, 6.987], [2.028, 5.827, 8.329], [1.918, 1.844, 8.349], [5.8, 1.996, 8.359], [5.984, 5.925, 8.534], [5.752, 0.117, 9.755], [6.001, 3.893, 9.765], [1.86, 3.718, 9.807], [2.176, 0.124, 10.085], [2.072, 5.801, 10.772], [3.928, 3.604, 10.836], [7.242, 1.244, 11.239], [0.029, 3.691, 11.13], [4.033, 0.182, 11.302], [4.425, 5.682, 11.912], [1.27, 0.145, 12.209], [7.763, 5.812, 12.277], [2.096, 2.529, 12.266], [4.863, 2.16, 12.493], [3.696, 3.954, 13.826], [5.894, 6.335, 13.791], [6.583, 1.208, 13.827], [3.541, 0.94, 14.046], [0.785, 3.625, 14.046], [0.966, 6.296, 14.301], [6.194, 3.794, 14.332], [3.491, 6.366, 14.468], [1.056, 1.119, 14.491], [4.891, 2.391, 16.123], [7.47, 7.666, 16.152], [4.91, 7.641, 16.16], [2.297, 2.421, 16.146], [2.268, 4.969, 16.172], [7.518, 5.037, 16.178], [4.903, 5.02, 16.186], [7.489, 2.419, 16.221], [2.271, 7.645, 16.26], [0.962, 1.096, 18.148], [0.953, 6.331, 18.132], [0.956, 3.717, 18.114], [6.182, 1.099, 18.108], [6.198, 6.337, 18.116], [6.182, 3.711, 18.118], [3.587, 1.099, 18.144], [3.585, 6.336, 18.146], [3.58, 3.695, 18.125], [7.502, 7.662, 20.066], [7.508, 5.021, 20.037], [7.502, 2.392, 20.078], [4.888, 7.646, 20.095], [4.879, 5.022, 20.083], [4.882, 2.397, 20.11], [2.269, 7.646, 20.09], [2.288, 5.016, 20.078], [2.265, 2.399, 20.089], [6.2, 6.308, 21.973], [6.207, 3.739, 21.985], [6.235, 1.093, 22.068], [3.57, 6.283, 22.087], [3.575, 3.751, 22.072], [3.577, 1.082, 22.034], [0.947, 6.307, 21.969], [0.943, 3.73, 21.976], [0.923, 1.089, 22.062]]}}], "notes_on_the_results": {"notes": ["in cells 1, 2, 3 and 4 the two interfaces together are rich in the semiconductor's anions, as the search could choose among a face's endings and add atoms; a real contact with fewer to draw on could have another barrier", "in all of its cells the two crystals have mixed, so the interface isn't abrupt: the barrier there is that of the mixed layer found, and not of the contact's own crystal and face, and the interface energy includes the heat of that reaction, as far as this thin cell and short search let it go", "the search could add or remove atoms at the chemical potentials given, as if from a reservoir, and the interface energy includes what that gained; had the two crystals been their only source, with pure elements left over or the alloy's proportions shifted, the same cells would give −0.23 J/m², or less if those elements reacted in turn", "along (001) this ordered alloy is a stack of pure planes, and the search tried only three of each face's four endings, so which parent compound's layer meets the contact, and a surplus of up to a plane, may come from that limit or from only a slight preference"]}, "run_times": ["structure search with the learned potential PET-MAD, 8 runs (131 to 206 atoms): 705 to 1,371 s each on 16 vCPUs (AMD EPYC).", "r²SCAN relaxation in our DFT code, 3 runs (137 to 139 atoms): 179 to 401 s each on 16 vCPUs (AMD EPYC, Intel Xeon).", "r²SCAN single point in our DFT code (137 atoms): 693 s on 16 vCPUs (AMD EPYC).", "r²SCAN relaxation in our DFT code (206 atoms): 179 s on 60 vCPUs (Intel Xeon).", "r²SCAN single point in our DFT code (206 atoms): 177 s on 60 vCPUs (AMD EPYC).", "r²SCAN single point in our DFT code, 2 runs (138 to 139 atoms): 303 to 309 s each on 16 vCPUs (AMD EPYC)."]}